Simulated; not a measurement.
{"series": "an adatom's exchange into the top layer, as the crystal changes (dopant: N; face: (001)-2×1; cover: none)", "what_changes": "the crystal", "about": "These values are gathered from the members' own records, and the series may have further members that aren't given here. A pair of members is compared in the methods that have both. The methods disagree on it if two put it in opposite orders, each by more than any stated margin, and it's otherwise too close to tell if one is within that margin. Signs are counted likewise. A percentage is null where the mean size is within the margin. Agreement between methods doesn't show that they're right.", "quantities": [{"quantity": "the barrier from the lowest earlier minimum on the surface to the saddle, in eV", "methods_and_checks": ["Plane-wave PAW DFT on slabs in the DFT code, with no zero-point terms. A learned potential proposed the structures, r²SCAN+rVV10 converged them, and any other method is a single point on those. This sort of step hasn't been checked against measurements. Where 17 of our saddles' energies from the gas were set against experiments, mostly for small molecules on silicon and metals, r²SCAN+rVV10 was off by 0.38 eV on average (70% of their mean size), and too low in 16. On the same structures the error was 0.30 eV (55%) in rev-vdW-DF2, 0.28 eV (51%) in RPBE. RPBE has no dispersion term, so can put a state that dispersion binds, as it does a large adsorbed molecule, far too high. The methods' agreement is therefore also counted without it."], "members": [{"member": "Ge", "note": "Its own record lists a doubt. The program warned of one of its states in rev-vdW-DF2 and RPBE.", "r²SCAN+rVV10": 0.43, "HSE06-D3(BJ)": 0.52, "rev-vdW-DF2": 0.37, "RPBE": 0.32}, {"member": "Si", "note": "Its own record lists a doubt. In one of its states a bare dimer is flat, and the methods disagree on what that costs. The program warned of one of its states in HSE06-D3(BJ).", "r²SCAN+rVV10": 1.13, "HSE06-D3(BJ)": 1.11, "rev-vdW-DF2": 0.88, "RPBE": 0.93}], "agreement": {"margin": 0.03, "all methods but RPBE": {"on_each_member's_sign": {"agree": 2, "disagree": 0}, "on_each_pair's_order": {"agree": 1, "disagree": 0}}, "all methods": {"on_each_member's_sign": {"agree": 2, "disagree": 0}, "on_each_pair's_order": {"agree": 1, "disagree": 0}}, "HSE06-D3(BJ) against r²SCAN+rVV10": {"on_each_member's_sign": {"agree": 2, "disagree": 0}, "on_each_pair's_order": {"agree": 1, "disagree": 0}, "mean_difference": 0.035, "mean_absolute_difference_as_percent_of_the_mean_size": 7.1, "mean_absolute_difference_in_changes_between_members_as_percent_of_their_mean_size": 15.7}, "rev-vdW-DF2 against r²SCAN+rVV10": {"on_each_member's_sign": {"agree": 2, "disagree": 0}, "on_each_pair's_order": {"agree": 1, "disagree": 0}, "mean_difference": -0.155, "mean_absolute_difference_as_percent_of_the_mean_size": 19.9, "mean_absolute_difference_in_changes_between_members_as_percent_of_their_mean_size": 27.1}, "RPBE against r²SCAN+rVV10": {"on_each_member's_sign": {"agree": 2, "disagree": 0}, "on_each_pair's_order": {"agree": 1, "disagree": 0}, "mean_difference": -0.155, "mean_absolute_difference_as_percent_of_the_mean_size": 19.9, "mean_absolute_difference_in_changes_between_members_as_percent_of_their_mean_size": 12.9}}}, {"quantity": "the largest rise on the whole way from the reactants to the products, any desorption included, in eV", "methods_and_checks": ["Plane-wave PAW DFT on slabs in the DFT code, with no zero-point terms. A learned potential proposed the structures, r²SCAN+rVV10 converged them, and any other method is a single point on those. This sort of step hasn't been checked against measurements. Where 17 of our saddles' energies from the gas were set against experiments, mostly for small molecules on silicon and metals, r²SCAN+rVV10 was off by 0.38 eV on average (70% of their mean size), and too low in 16. On the same structures the error was 0.30 eV (55%) in rev-vdW-DF2, 0.28 eV (51%) in RPBE. RPBE has no dispersion term, so can put a state that dispersion binds, as it does a large adsorbed molecule, far too high. The methods' agreement is therefore also counted without it."], "members": [{"member": "Ge", "note": "Its own record lists a doubt. The program warned of one of its states in rev-vdW-DF2 and RPBE.", "r²SCAN+rVV10": 0.43, "HSE06-D3(BJ)": 0.52, "rev-vdW-DF2": 0.37, "RPBE": 0.32}, {"member": "Si", "note": "Its own record lists a doubt. In one of its states a bare dimer is flat, and the methods disagree on what that costs. The program warned of one of its states in HSE06-D3(BJ).", "r²SCAN+rVV10": 1.13, "HSE06-D3(BJ)": 1.11, "rev-vdW-DF2": 0.88, "RPBE": 0.93}], "agreement": {"margin": 0.03, "all methods but RPBE": {"on_each_member's_sign": {"agree": 2, "disagree": 0}, "on_each_pair's_order": {"agree": 1, "disagree": 0}}, "all methods": {"on_each_member's_sign": {"agree": 2, "disagree": 0}, "on_each_pair's_order": {"agree": 1, "disagree": 0}}, "HSE06-D3(BJ) against r²SCAN+rVV10": {"on_each_member's_sign": {"agree": 2, "disagree": 0}, "on_each_pair's_order": {"agree": 1, "disagree": 0}, "mean_difference": 0.035, "mean_absolute_difference_as_percent_of_the_mean_size": 7.1, "mean_absolute_difference_in_changes_between_members_as_percent_of_their_mean_size": 15.7}, "rev-vdW-DF2 against r²SCAN+rVV10": {"on_each_member's_sign": {"agree": 2, "disagree": 0}, "on_each_pair's_order": {"agree": 1, "disagree": 0}, "mean_difference": -0.155, "mean_absolute_difference_as_percent_of_the_mean_size": 19.9, "mean_absolute_difference_in_changes_between_members_as_percent_of_their_mean_size": 27.1}, "RPBE against r²SCAN+rVV10": {"on_each_member's_sign": {"agree": 2, "disagree": 0}, "on_each_pair's_order": {"agree": 1, "disagree": 0}, "mean_difference": -0.155, "mean_absolute_difference_as_percent_of_the_mean_size": 19.9, "mean_absolute_difference_in_changes_between_members_as_percent_of_their_mean_size": 12.9}}}, {"quantity": "the reaction energy, in eV", "methods_and_checks": ["Plane-wave PAW DFT on slabs in the DFT code, with no zero-point terms. A learned potential proposed the structures, r²SCAN+rVV10 converged them, and any other method is a single point on those. This sort of step hasn't been checked against measurements. Where 17 of our saddles' energies from the gas were set against experiments, mostly for small molecules on silicon and metals, r²SCAN+rVV10 was off by 0.38 eV on average (70% of their mean size), and too low in 16. On the same structures the error was 0.30 eV (55%) in rev-vdW-DF2, 0.28 eV (51%) in RPBE. RPBE has no dispersion term, so can put a state that dispersion binds, as it does a large adsorbed molecule, far too high. The methods' agreement is therefore also counted without it."], "members": [{"member": "Ge", "note": "Its own record lists a doubt. In rev-vdW-DF2 another of its products lies lower. ", "r²SCAN+rVV10": -0.04, "HSE06-D3(BJ)": 0.07, "rev-vdW-DF2": -0.11, "RPBE": -0.14}, {"member": "Si", "note": "Its own record lists a doubt. In one of its states a bare dimer is flat, and the methods disagree on what that costs. The program warned of one of its states in HSE06-D3(BJ).", "r²SCAN+rVV10": -0.4, "HSE06-D3(BJ)": -0.34, "rev-vdW-DF2": -0.35, "RPBE": -0.39}], "agreement": {"margin": 0.03, "all methods but RPBE": {"on_each_member's_sign": {"agree": 1, "disagree": 1}, "on_each_pair's_order": {"agree": 1, "disagree": 0}}, "all methods": {"on_each_member's_sign": {"agree": 1, "disagree": 1}, "on_each_pair's_order": {"agree": 1, "disagree": 0}}, "HSE06-D3(BJ) against r²SCAN+rVV10": {"on_each_member's_sign": {"agree": 1, "disagree": 1}, "on_each_pair's_order": {"agree": 1, "disagree": 0}, "mean_difference": 0.085, "mean_absolute_difference_as_percent_of_the_mean_size": 38.6, "mean_absolute_difference_in_changes_between_members_as_percent_of_their_mean_size": 13.9}, "rev-vdW-DF2 against r²SCAN+rVV10": {"on_each_member's_sign": {"agree": 2, "disagree": 0}, "on_each_pair's_order": {"agree": 1, "disagree": 0}, "mean_difference": -0.01, "mean_absolute_difference_as_percent_of_the_mean_size": 27.3, "mean_absolute_difference_in_changes_between_members_as_percent_of_their_mean_size": 33.3}, "RPBE against r²SCAN+rVV10": {"on_each_member's_sign": {"agree": 2, "disagree": 0}, "on_each_pair's_order": {"agree": 1, "disagree": 0}, "mean_difference": -0.045, "mean_absolute_difference_as_percent_of_the_mean_size": 25.0, "mean_absolute_difference_in_changes_between_members_as_percent_of_their_mean_size": 30.6}}}]}